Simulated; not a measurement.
{"formula": "PbIn2I6", "space_group": "R3", "property": "relaxed structure and formation energy", "method": {"name": "r²SCAN+rVV10", "program": "dft"}, "notes": ["A learned potential took the relaxation's first steps, and DFT finished it. No distortion of lower symmetry was looked for, except any that an order of spins or orbitals brings, so the crystal may be unstable against one.", "The values with spin–orbit coupling rest on a further run, with no atom moved. All the others leave it out. In our tests on four compounds of Pb, formation energies lay 0.12 eV per atom below measured enthalpies on average without the coupling, and 0.03 below with it.", "The hull is built from a list of measured and predicted phases of these elements, in the same method. Most of those were relaxed by a learned potential and then loosely by DFT, which in a few left the potential's cell as it was.", "Without spin–orbit coupling, which lowers free atoms of Tl, Pb, Bi and Po, the cohesive energy is too high.", "A label such as In1 counts that element's sites, in the structure's order.", "The formation energy is relative to fcc Pb, fcc In and solid I₂.", "Our list of phases has no other structure of this formula, so none was compared."], "caution": "Some of these results are doubtful; see the notes after them.", "structure": {"cell": {"a": 7.955, "c": 20.086}, "sites": [["Pb", "3a", 0, 0, 0], ["In", "3a", 0, 0, 0.197], ["In", "3a", 0, 0, 0.4041], ["I", "9b", 0.0034, 0.6044, 0.9438], ["I", "9b", 0.0915, 0.3385, 0.7744]], "relaxed_in": "r²SCAN+rVV10", "before_relaxation": {"source": "a calculated one from the Alexandria database", "space_group": "R3", "cell": {"a": 8.231, "c": 20.78}, "sites": [["Pb", "3a", 0, 0, 0], ["In", "3a", 0, 0, 0.1927], ["In", "3a", 0, 0, 0.3918], ["I", "9b", 0.0176, 0.6246, 0.9387], ["I", "9b", 0.0875, 0.3516, 0.7704]]}}, "values": {"formation_energy_eV_per_atom": -0.59, "energy_above_hull_meV_per_atom": 46, "cohesive_energy_eV_per_atom": 2.49, "band_gap_eV": 1.14, "gap_is_direct": false, "least_direct_gap_eV": 1.42, "density_g_per_cm3": 5.42, "volume_Å3_per_atom": 40.77, "magnetic_order": "none", "formation_energy_with_spin_orbit_eV_per_atom": -0.553, "band_gap_with_spin_orbit_eV": 1.1, "least_direct_gap_with_spin_orbit_eV": 1.28, "dimensions_of_bonding": 3, "is_polar": true, "nearest_neighbours_Å": {"In–I": 2.9, "Pb–I": 3.19}, "neighbours": {"Pb": "6 I (3 at 3.19 and 3 at 3.36 Å)", "In1": "6 I (3 at 2.90 and 3 at 2.95 Å) [InI₆ octahedron, angles 87 to 93°]", "In2": "6 I (3 at 3.44 and 3 at 3.51 Å)", "I1": "2 In at 2.90 and 3.51 Å and 1 Pb at 3.36 Å", "I2": "2 In at 2.95 and 3.44 Å and 1 Pb at 3.19 Å"}, "shortest_distances_of_other_pairs_Å": {"Pb–In": 3.96}, "lowest_mixture_of_other_formulas": [{"formula": "In2I3", "space_group": "P2_12_12_1", "share_of_atoms": 0.37, "formation_energy_eV_per_atom": -0.566, "structure_is_by_analogy": true}, {"formula": "PbI2", "space_group": "P6_3mc", "share_of_atoms": 0.333, "formation_energy_eV_per_atom": -0.732, "structure_is_from": "the Materials Project"}, {"formula": "InI3", "space_group": "C2/m", "share_of_atoms": 0.296, "formation_energy_eV_per_atom": -0.614, "structure_is_by_analogy": true}], "energy_above_that_mixture_meV_per_atom": 46}, "notes_on_the_results": {"notes": ["Through its 6 I, Pb shares a face with 1 In, edges with 3 In, and corners with 3 In. Through its 6 I, In1 shares faces with 1 Pb and 1 In, and corners with 3 Pb and 3 In (In–I–In 110°). Through its 6 I, In2 shares a face with 1 In, edges with 3 Pb, and corners with 3 In (In–I–In 110°).", "No moments survive from a start with parallel spins.", "The band gap is indirect, from a point near k = (0.13, −0.03, 1.5) to Γ. The least direct gap lies at a point near k = (0.05, 0.06, 0). Here k is in the reciprocal axes of the conventional cell.", "Spin–orbit coupling narrows the gap in r²SCAN+rVV10 little, if at all. In our tests on such compounds of Pb, Bi or Po, that gap was typically 20 to 30% narrower than HSE06's, which may itself be too wide."], "on_the_method": {"known_error": "On compounds with a large volume per atom in our tests, it missed measured formation enthalpies by 0.06 eV per atom and volumes by 1.7% on average. Its competing phases and elements may have used any of our builds. Put on one zero, their energies agreed within 0.13 meV per atom in nine of ten, but about one magnetic run in fifty ended in another state."}}, "run_times": {"relaxation_and_ground_state": ["The learned potential PET-MAD, first guess at the structure, which DFT may not use (9 atoms): 11 s on 4 vCPUs (AMD EPYC).", "r²SCAN+rVV10 single point, 2 runs (9 atoms): 12 s (16 k-points) and 18 s (3×3×3 k-mesh, spin-polarised) on 4 vCPUs (Intel Xeon).", "r²SCAN+rVV10 relaxation (9 atoms, 3×3×3 k-mesh, 10 steps): 43 s on 4 vCPUs (Intel Xeon).", "r²SCAN+rVV10 relaxation (9 atoms, 5×5×5 k-mesh, 2 steps): 6 s on 16 vCPUs (AMD EPYC).", "r²SCAN+rVV10 single point with band energies, 2 runs (9 atoms, 3×3×3 k-mesh): 11 s (bands at 42 k-points) and 16 s (bands at 53 k-points) on 16 vCPUs (Intel Xeon).", "r²SCAN+rVV10 single point with band energies (9 atoms, 3×3×3 k-mesh, bands at 8 k-points): 19 s on 4 vCPUs (Intel Xeon).", "r²SCAN+rVV10+SOC single point with band energies (9 atoms, 16 k-points, bands at 10 k-points): 17 s on 16 vCPUs (Intel Xeon).", "Together these used 20 vCPU-minutes."]}}